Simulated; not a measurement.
{"formula": "Ba4Co2Se4I5", "space_group": "I4/m", "property": "orbital make-up of the electronic states", "method": {"name": "r²SCAN+rVV10, with Löwdin's projections of the states", "program": "our DFT code", "known_error": "In our tests on 61 crystals, our DFT code and VASP agreed within 0.05 eV on a centre and 1 point on a share nine times in ten, but another choice of orbitals often changes a share by 10 to 60% of itself, and typically moves a centre by 0.1 eV, or by 0.3 for an early metal's d and 0.7 for a metal's p."}, "notes": ["Our DFT code projects the states on free atoms' orbitals, made orthogonal by Löwdin's method, and our own script averages over energy, so counts and shares are approximate.", "A shell's centre is the mean energy of the middle 80% of its filled states, over all its element's atoms, and its marks are the means around their 10% and 90% points. Its count includes its share of the bonds, so a formally empty shell has one too.", "Energies are from the valence-band top, and states are counted down to −12 eV, or −17 for Ba 5p, Se 4p and I 5p. A shell may have gaps between its marks, so its centre is a mean and needn't be a level. Weight in a distant band can pull a mark far out, and the centre too.", "The shares of the highest filled and the lowest empty state are means over any states that are degenerate with them. Those within 0.3 eV can differ, since a flatter band nearby can outweigh that state.", "The rest of the states lies in shells that aren't named, such as most elements' outer s, or in no orbital, as between the atoms. Most metals' empty p shells aren't projected on, so their neighbours' counts and shares take in part of that weight.", "The empty d shell of Ba is projected on for the shares, and not for the counts.", "The d shell of Ba is wide enough to take in part of the neighbours' states, so its weight in the filled states can be too high.", "These states are calculated without spin–orbit coupling, which would split Ba 5p, I 5p and Se 4p.", "The remaining notes are on the crystal's structure and ground state.", "Without a U, the gap in r²SCAN+rVV10 of a compound with moments on an open d shell can be several times too narrow.", "r²SCAN+rVV10 can choose the wrong magnetic order, or give one to a crystal that really has none.", "r²SCAN puts the magnetic metals Cr, Fe and Co too low in energy beside many of their compounds, so this crystal's energy above the hull may be too high."], "caution": "The crystal's structure or ground state is in some doubt; see the notes after the results.", "structure": {"cell": {"a": 13.979, "c": 5.18}, "sites": [["Ba", "8h", 0.0619, 0.2446, 0], ["Co", "4d", 0, 0.5, 0.25], ["Se", "8h", 0.1037, 0.592, 0], ["I", "2a", 0, 0, 0], ["I", "8h", 0.2988, 0.3687, 0]], "relaxed_in": "r²SCAN+rVV10", "starting_structure": "a calculated one, made by putting other elements into a structure from the Materials Project or the Crystallography Open Database and relaxing it with the learned potential PET-OMat"}, "values": {"filled_shells": {"Ba 5p": {"electrons_per_atom": 6.0, "centre_eV": -13.43, "lower_mark_eV": -13.9, "upper_mark_eV": -12.5}, "Co 3d": {"electrons_per_atom": 7.5, "centre_eV": -2.83, "lower_mark_eV": -4.6, "upper_mark_eV": -0.7}, "Se 4p": {"electrons_per_atom": 4.9, "centre_eV": -2.89, "lower_mark_eV": -4.8, "upper_mark_eV": -0.8}, "I 5p": {"electrons_per_atom": 5.7, "centre_eV": -2.57, "lower_mark_eV": -3.5, "upper_mark_eV": -1.7}}, "shares_within_0.3_eV_of_the_valence_band_top_percent": {"Co 3d": 47, "Se 4p": 42, "I 5p": 5, "Ba 5d": 3, "the rest": 3}, "shares_within_0.3_eV_of_the_conduction_band_bottom_percent": {"Co 3d": 62, "Se 4p": 30, "Ba 5d": 4, "I 5p": 2, "the rest": 3}, "shares_of_the_highest_filled_state_percent": {"Se 4p": 54, "Co 3d": 36, "I 5p": 4, "Ba 5d": 2, "the rest": 3}, "shares_of_the_lowest_empty_state_percent": {"Co 3d": 83, "Se 4p": 12, "Ba 5d": 4, "I 5p": 1, "the rest": 1}, "other_spins_edge_below_the_valence_band_top_eV": 0.18, "other_spins_edge_above_the_conduction_band_bottom_eV": 0.52, "top_and_bottom_have_opposite_spins": true}, "ground_state": {"method": "r²SCAN+rVV10", "program": "our DFT code", "energy_above_hull_meV_per_atom": 10, "magnetic_order": "ferrimagnetic"}, "notes_on_the_results": {"notes": ["The highest energy at which Ba 5p holds most of the states is −12.92 eV, with no empty range between that and the next filled states.", "The remaining notes are on the crystal's structure and ground state.", "In its magnetic order, a distortion shifts atoms by up to 0.02 Å, which is averaged out in the structure that is given."]}, "run_times": {"this_property": ["Our DFT code, r²SCAN+rVV10 single point with density of states, 2 runs (15 atoms, 6×6×6 k-mesh, 12×12×12 k-mesh for the density of states, spin-polarised): 18 to 25 min each on 16 vCPUs (Intel Xeon).", "Of these, the runs added for the analysis of the shells (methods run: r²SCAN+rVV10) used 4.8 vCPU-hours.", "Of these, the runs added for the analysis of the band edges (methods run: r²SCAN+rVV10) used 6.6 vCPU-hours.", "A calculation may also rest on runs that weren't added for it."]}}